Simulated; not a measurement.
{"formula": "MnGa2Se4", "space_group": "I-4", "property": "orbital make-up of the electronic states", "method": {"name": "r²SCAN, with Löwdin's projections of the states", "program": "our DFT code", "known_error": "In our tests on 61 crystals, our DFT code and VASP agreed within 0.05 eV on a centre and 1 point on a share nine times in ten, but another choice of orbitals often changes a share by 10 to 60% of itself, and typically moves a centre by 0.1 eV, or by 0.3 for an early metal's d and 0.7 for a metal's p."}, "notes": ["Our DFT code projects the states on free atoms' orbitals, made orthogonal by Löwdin's method, and our own script averages over energy, so counts and shares are approximate.", "A shell's centre is the mean energy of the middle 80% of its filled states, over all its element's atoms, and its marks are the means around their 10% and 90% points. Its count includes its share of the bonds, so a formally empty shell has one too.", "Energies are from the valence-band top, and states are counted down to −12 eV, or −17 for Ga 4s, Ga 4p and Se 4p. A shell may have gaps between its marks, so its centre is a mean and needn't be a level. Weight in a distant band can pull a mark far out, and the centre too.", "The shares of the highest filled and the lowest empty state are means over any states that are degenerate with them. Those within 0.3 eV can differ, since a flatter band nearby can outweigh that state.", "The rest of the states lies in shells that aren't named, such as most elements' outer s, or in no orbital, as between the atoms. Most metals' empty p shells aren't projected on, so their neighbours' counts and shares take in part of that weight.", "These states are calculated without spin–orbit coupling, which would split Se 4p.", "The remaining notes are on the crystal's structure and ground state.", "r²SCAN can choose the wrong magnetic order, or give one to a crystal that really has none."], "caution": "The crystal's structure or ground state is in some doubt; see the notes after the results.", "values": {"filled_shells": {"Mn 3d": {"electrons_per_atom": 5.3, "centre_eV": -2.62, "lower_mark_eV": -3.6, "upper_mark_eV": -0.8}, "Ga 4s": {"electrons_per_atom": 1.0, "centre_eV": -7.11, "lower_mark_eV": -13.2, "upper_mark_eV": -4.4}, "Ga 4p": {"electrons_per_atom": 1.7, "centre_eV": null, "lower_mark_eV": null, "upper_mark_eV": -1.6}, "Se 4p": {"electrons_per_atom": 4.6, "centre_eV": -2.36, "lower_mark_eV": -5.2, "upper_mark_eV": -0.6}}, "shares_within_0.3_eV_of_the_valence_band_top_percent": {"Se 4p": 79, "Mn 3d": 15, "Ga 4p": 2, "the rest": 3}, "shares_within_0.3_eV_of_the_conduction_band_bottom_percent": {"Mn 3d": 52, "Ga 4s": 18, "Se 4p": 16, "Ga 4p": 3, "the rest": 11}, "shares_of_the_highest_filled_state_percent": {"Se 4p": 81, "Mn 3d": 13, "Ga 4p": 3, "the rest": 3}, "shares_of_the_lowest_empty_state_percent": {"Ga 4s": 29, "Se 4p": 20, "Mn 3d": 15, "the rest": 35}}, "structure": {"cell": {"a": 5.701, "c": 10.848}, "sites": [["Mn", "2a", 0, 0, 0], ["Ga", "2b", 0, 0, 0.5], ["Ga", "2c", 0, 0.5, 0.25], ["Se", "8g", 0.2346, 0.2466, 0.6335]], "relaxed_in": "r²SCAN", "starting_structure": "a measured one from the Crystallography Open Database"}, "ground_state": {"method": "r²SCAN", "program": "our DFT code", "energy_above_hull_meV_per_atom": 0, "magnetic_order": "antiferromagnetic"}, "notes_on_the_results": {"notes": ["Part of Ga 4p lies far down, among the s bands, which pull its lower mark down to −12.7 eV, and can pull its centre too, which comes out at −5.49 eV, so neither is given as a value.", "The remaining notes are on the crystal's structure and ground state.", "Without a U, the gap in r²SCAN of a compound with moments on an open d shell can be several times too narrow."]}, "run_times": {"this_property": ["Our DFT code, r²SCAN single point with density of states (14 atoms, 60 k-points, 594-point k-mesh for the density of states, spin-polarised): 2.4 min on 16 vCPUs (AMD EPYC)."]}}